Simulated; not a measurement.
{"formula": "Mn5Rh6Zn", "space_group": "Immm", "property": "Bader charges", "method": {"name": "r²SCAN, with Bader's analysis of the density", "program": "our DFT code", "known_error": "In our tests on over 100 crystals, our DFT code's and VASP's mean charges of an element differed by 0.01 e in the median, and by about 0.3 e at most, in perchlorates, where our DFT code's match a calculation with all the electrons."}, "notes": ["A Bader charge is not an oxidation state: in a salt it's usually smaller, and in an alloy it also counts how the atoms share the space.", "Our own script averages the atoms' charges, and gives any maximum of the density on a bond between two like atoms of a non-metal or metalloid to those atoms.", "Electrons between the atoms, as in an electride, count as an atom's unless the density has a maximum there.", "The remaining notes are on the crystal's structure and ground state.", "r²SCAN can give a metal moments that are too large, or that the real one lacks, and can choose the wrong order.", "r²SCAN's large moments on Mn made several metals' volumes over 5% too large in our tests."], "structure": {"cell": {"a": 4.239, "b": 6.131, "c": 12.763}, "sites": [["Mn", "2a", 0, 0, 0], ["Mn", "4i", 0, 0, 0.334], ["Mn", "4j", 0.5, 0, 0.1655], ["Rh", "4h", 0, 0.2491, 0.5], ["Rh", "8l", 0, 0.2498, 0.168], ["Zn", "2d", 0.5, 0, 0.5]], "relaxed_in": "r²SCAN", "starting_structure": "a calculated one from the Alexandria database"}, "values": {"mean_charges_e": {"Mn": 0.83, "Rh": -0.76, "Zn": 0.39}, "mean_basin_volumes_Å3": {"Mn": 10.3, "Rh": 17.2, "Zn": 11.0}}, "ground_state": {"method": "r²SCAN", "program": "our DFT code", "energy_above_hull_meV_per_atom": 2, "magnetic_order": "antiferromagnetic"}, "run_times": {"this_property": ["Our DFT code, r²SCAN single point with Bader charges (24 atoms, 288 k-points, spin-polarised): 3.2 min on 16 vCPUs (Intel Xeon)."]}}